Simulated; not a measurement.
{"formula": "BaMg2", "space_group": "P6_3/mmc", "property": "electron–phonon coupling and superconductivity", "method": {"name": "Harmonic phonons and their coupling to the electrons by linear response in r²SCAN, without spin–orbit coupling, and then the isotropic Eliashberg equations, with an assumed μ* of 0.13, the conventional value (arXiv:cond-mat/9604124), which we take at the phonons' root mean square energy", "program": "dft", "known_error": "In our tests on 39 superconductors it gave 0.3 to 5.5 times the measured transition temperature, and typically 1.3 times, on 20 its λ was typically 1.5 times the value inferred from experiment, and a few metals that hardly superconduct, or don't, got transitions of up to 12 K."}, "notes": ["The mesh of phonons stands for a supercell 13 Å wide. The electrons' smearing of 0.4 eV, with which the phonons were calculated, can hide a weak charge-density wave. For the sums over the Fermi surface, the phonons and their coupling were interpolated onto a much denser mesh.", "A transition temperature of zero means that none was found down to 0.1 K.", "Our own script gets the gap at 0 K, which is Δ and not 2Δ, from the isotropic transition by Mitrović's fit, the coherence length from that gap, and the penetration depth from λ and the plasma energy, as means over directions for a crystal without defects."], "caution": "Some of these results are doubtful; see the notes after them.", "structure": {"cell": {"a": 6.679, "c": 10.549}, "sites": [["Ba", "4f", "1/3", "2/3", 0.0557], ["Mg", "2a", 0, 0, 0], ["Mg", "6h", 0.8402, 0.6804, 0.25]], "relaxed_in": "r²SCAN", "starting_structure": "a measured one from the Crystallography Open Database"}, "values": {"electron_phonon_coupling_lambda": 0.41, "lambda_by_the_element_that_moves": {"Ba": 0.23, "Mg": 0.18}, "three_lowest_branches_share_of_lambda_percent": 21, "most_strongly_coupled_share_of_the_zone_that_gives_half_of_lambda_percent": 46, "superconducting_temperature_K": 0.21, "superconducting_temperature_at_other_mu_star_K": {"0.10": 0.48, "0.16": 0}, "superconducting_temperature_anisotropic_K": 0.23, "superconducting_temperature_by_mcmillans_formula_K": 0.26, "superconducting_temperature_by_allen_and_dynes_formula_K": 0.26, "superconducting_gap_meV": 0.032, "london_penetration_depth_nm": 78, "coherence_length_nm": 1900, "sommerfeld_coefficient_with_phonon_enhancement_mJ_per_K2_per_mol_of_formula_units": 7.2, "states_of_both_spins_at_fermi_level_per_eV_per_atom": 0.72, "plasma_energy_eV": 3.0, "root_mean_square_fermi_speed_1e6_m_per_s": 0.41, "coupling_weighted_logarithmic_mean_phonon_energy_meV": 9.9, "coupling_weighted_root_mean_square_phonon_energy_meV": 13, "lambda_times_mean_square_phonon_energy_meV2": 73, "phonon_energy_below_which_half_of_lambda_lies_meV": 8.1, "highest_phonon_energy_meV": 27}, "ground_state": {"method": "r²SCAN", "program": "dft", "energy_above_hull_meV_per_atom": 0, "magnetic_order": "none"}, "notes_on_the_results": {"notes": ["The density of states is averaged over much less than 0.1 eV, and a mean over that range differs from it.", "The anisotropic transition temperature is from equations that let the gap vary over the Fermi surface, and follow the density of states away from the Fermi level. At a quarter of that temperature, the middle 90% of the states at the Fermi level have gaps of 0.030 to 0.039 meV, a spread of 28% of their mean. With a transition under 1 K, that spread is unsure, and isn't among the values.", "With an eighth of the points on the mesh for the Fermi surface, λ comes out 10% higher, and the transition 0.2 K higher. That is usually mostly the coarser mesh's own error, and no error bar. The full mesh's density of states is within 3% of the converged one. The phonons' own mesh wasn't refined.", "The remaining notes are on the crystal's structure and ground state.", "Learned potentials relaxed some other structures of this formula and put them higher, and DFT didn't calculate them, so one may still be lower."]}, "run_times": {"this_property": ["r²SCAN single point, 2 runs (12 atoms): 8 s (48 k-points) and 22 s (320 k-points) on 4 vCPUs (AMD EPYC).", "r²SCAN relaxation (12 atoms, 144 k-points, 2 steps): 8 s on 16 vCPUs (AMD EPYC).", "r²SCAN DFPT electron–phonon coupling with its ground state, Boltzmann resistivity and Eliashberg equations (12 atoms, 4×4×4 k-mesh, 2×2×2 q-mesh, 12×12×12 fine k- and q-mesh): 75 min on 60 vCPUs (Intel Xeon).", "Together these used 75 vCPU-hours."]}}